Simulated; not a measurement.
{"formula": "Sc7V9O24", "space_group": "P1", "property": "surface energy and band edges", "of": {"face": "(0 0 1)", "terminations": ["Sc2VO4, with ScO2 at 0.29 Å beneath it as cut", "VO2, with V2O at 0.23 Å and O at 0.38 Å beneath it as cut"]}, "method": {"name": "r²SCAN+U (U = 1 eV on V) on a slab", "program": "dft"}, "notes": ["The cut breaks 9.2 Sc–O (2.04 to 2.17 Å) and 9.2 V–O (2.02 to 2.12 Å) bonds per nm², for the two new faces together.", "The slab's two sides differ, so its energy and stress are their means, and any pair of numbers is in the order of the terminations.", "With a U, the d or f electrons at a face may have several states, and no other was sought.", "The slab is bare and stoichiometric. A learned potential (PET-OMat) chose its cut.", "The remaining notes are on the crystal's structure and ground state.", "In our tests on oxides, the gap in r²SCAN with a U missed measured ones by 0.5 eV on average, and was about as often too wide as too narrow.", "r²SCAN+U can choose the wrong magnetic order, or give one to a crystal that really has none."], "caution": "Some of these results are doubtful; see the notes after them.", "values": {"mean_surface_energy_J_per_m2": null, "ionisation_energy_eV": null, "electron_affinity_eV": null}, "structure": {"cell": {"a": 8.275, "b": 8.294, "c": 8.337, "alpha": 109.56, "beta": 109.8, "gamma": 108.78}, "sites": [["Sc", "1a", 0, 0, 0], ["Sc", "1a", 0.0405, 0.2144, 0.7518], ["Sc", "1a", 0.2498, 0.4637, 0.2855], ["Sc", "1a", 0.4938, 0.9976, 0.4994], ["Sc", "1a", 0.5287, 0.7836, 0.8189], ["Sc", "1a", 0.7466, 0.9583, 0.2851], ["Sc", "1a", 0.8196, 0.533, 0.7856], ["V", "1a", 0.0342, 0.7137, 0.2557], ["V", "1a", 0.0669, 0.4973, 0.5665], ["V", "1a", 0.2821, 0.7479, 0.0345], ["V", "1a", 0.286, 0.2492, 0.5353], ["V", "1a", 0.3151, 0.0295, 0.7827], ["V", "1a", 0.5314, 0.2784, 0.3124], ["V", "1a", 0.5671, 0.4929, 0.0681], ["V", "1a", 0.7802, 0.2508, 0.0401], ["V", "1a", 0.7881, 0.7426, 0.5316], ["O", "1a", 0.0099, 0.2604, -0.0016], ["O", "1a", 0.0136, 0.4954, 0.3151], ["O", "1a", 0.0157, 0.2185, 0.4906], ["O", "1a", 0.064, 0.9766, 0.7762], ["O", "1a", 0.0581, 0.4851, 0.8125], ["O", "1a", 0.0618, 0.7933, 0.0564], ["O", "1a", 0.2301, 0.9808, 0.5028], ["O", "1a", 0.2586, 0.2031, 0.2612], ["O", "1a", 0.2629, 0.7759, 0.787], ["O", "1a", 0.292, 0.7134, 0.2711], ["O", "1a", 0.3293, 0.5119, 0.5714], ["O", "1a", 0.3299, 0.2937, 0.8127], ["O", "1a", 0.5035, 0.6965, 0.0257], ["O", "1a", 0.5145, 0.0184, 0.2575], ["O", "1a", 0.5168, 0.5177, 0.2905], ["O", "1a", 0.5547, 0.0158, 0.7649], ["O", "1a", 0.5498, 0.287, 0.5774], ["O", "1a", 0.5456, 0.2291, 0.0674], ["O", "1a", 0.7396, 0.7394, 0.7533], ["O", "1a", 0.7491, 0.9756, 0.5454], ["O", "1a", 0.7744, 0.4727, -0.0041], ["O", "1a", 0.7922, 0.0247, 0.082], ["O", "1a", 0.8149, 0.505, 0.5158], ["O", "1a", 0.8297, 0.7479, 0.3082]], "relaxed_in": "r²SCAN+U (U = 1 eV on V)", "starting_structure": "a calculated one from the Materials Project", "slab": {"atoms": 120, "thickness_A": 20.4, "surface_cell": {"a": 8.27, "b": 8.29, "gamma": 108.8}}}, "ground_state": {"method": "r²SCAN+U", "program": "dft", "energy_above_hull_meV_per_atom": 13, "magnetic_order": "ferromagnetic", "kind_of_order_is_decided_in_this_method": false}, "notes_on_the_results": {"notes": ["As cut, the slab has an electric field inside, from a polar cut or from charge that passes between its sides, and it wasn't relaxed. Another termination of this face needn't have one. Such a field tilts a slab's levels, and makes its energy depend on its thickness. So its figures are unreliable, and none is given as a value.", "The remaining notes are on the crystal's structure and ground state.", "The magnetic order is undecided, since the lowest states are too close to rank with confidence.", "The gap depends on the order: in r²SCAN+U and on the same k-points, another state, with opposed spins and no net moment, has a gap that is 0.09 eV wider."], "on_the_method": {"known_error": "None applies, since it gives no value."}}, "run_times": {"this_property": ["The learned potential PET-OMat, first guess at the structure, which DFT may not use (40 atoms): 9 s on 4 vCPUs (AMD EPYC).", "The learned potential PET-OMat, screening and relaxations of candidate slabs, 5 runs: from 63 s (at most 96 atoms, 1 face) to 8.2 min (at most 200 atoms, 10 faces) on 16 vCPUs, summing to 15 min.", "r²SCAN+U single point, 23 runs (spin-polarised): from 38 s (80 atoms, 4 k-points, cell with vacuum) to 27 min (120 atoms, 9 k-points, cell with vacuum) on 16 vCPUs, summing to 2.5 h.", "r²SCAN+U single point, 3 runs (spin-polarised, cell with vacuum): from 31 min (240 atoms, 9 k-points) to 2.9 h (240 atoms, 20 k-points) on 32 vCPUs (Intel Xeon), summing to 4.1 h.", "r²SCAN+U relaxation in a fixed cell, 10 runs (spin-polarised): from 2.3 min (40 atoms, 36 k-points, 5 steps) to 27 min (160 atoms, 4 k-points, cell with vacuum, 7 steps) on 16 vCPUs, summing to 81 min.", "r²SCAN+U relaxation in a fixed cell (240 atoms, 4 k-points, spin-polarised, cell with vacuum, 11 steps): 32 min on 32 vCPUs (Intel Xeon).", "r²SCAN+U single point with band energies (240 atoms, 9 k-points, bands at 14 k-points, spin-polarised, cell with vacuum): 33 min on 32 vCPUs (Intel Xeon).", "r²SCAN+U single point with band energies, 3 runs (spin-polarised): from 57 s (40 atoms, 3×3×3 k-mesh, bands at 1 k-point) to 24 min (120 atoms, 16 k-points, bands at 20 k-points, cell with vacuum) on 16 vCPUs (Intel Xeon), summing to 37 min.", "HSE06 single point with band energies (40 atoms, 3×3×3 k-mesh, bands at 3 k-points, spin-polarised): 5.0 min on 32 vCPUs (AMD EPYC).", "HSE06 single point, with its SCF unconverged, 2 runs (80 atoms, 4 k-points, spin-polarised, cell with vacuum): 18 to 21 min each on 32 vCPUs (Intel Xeon).", "HSE06 single point, 2 runs (80 atoms, 4 k-points, spin-polarised, cell with vacuum): 3.2 to 4.6 h each on 32 vCPUs (Intel Xeon).", "Together these used 515 vCPU-hours.", "These runs were for 7 cuts of its faces together."]}}